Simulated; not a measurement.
{"formula": "PbTe", "space_group": "Fm-3m", "property": "the optical frequencies, with the atoms that move in each", "method": {"name": "lattice dynamics at Γ, starting from the crystal as relaxed in SCAN", "program": "VASP 6.6.1", "run_in": "SCAN", "as_run": ["VASP calculated the vibrations at Γ from displacements in SCAN, for the relaxed crystal."], "by_quantity": ["highest phonon at Γ without LO–TO splitting: SCAN; negative for an imaginary frequency, so the structure is unstable in this method"], "in_general": "The harmonic frequencies at the zone centre of the primitive cell are calculated in the ground state's own method and magnetic order, for a metal or an insulator. They leave out the longitudinal shift, anharmonicity and the rest of the zone, so they can't show that a crystal is stable. Against 15 or more crystals' measurements, r²SCAN's and HSE06's highest frequency was typically 2 or 3% off, more if soft. Our DFT code gives the force constants, or VASP the forces on displaced atoms, from which our own scripts take them. The scripts impose the crystal's symmetry and the acoustic sum rule, and find the modes.", "caveats": ["An imaginary frequency means that in SCAN the crystal would distort along that vibration."]}, "notes": ["VASP calculated the vibrations at Γ from displacements in SCAN, for the relaxed crystal."], "caution": "Some of these results are doubtful; see the notes after them.", "values": {"lowest_optical_vibration_at_Γ_in_cm⁻¹": -25, "highest_vibration_at_Γ_without_the_longitudinal_shift_in_cm⁻¹": -25}, "structure": {"cell": {"a": 6.494}, "sites": [["Pb", "4a", 0, 0, 0], ["Te", "4b", 0.5, 0.5, 0.5]], "relaxed_in": "SCAN", "starting_structure": "a measured one from the Crystallography Open Database"}, "notes_on_the_results": {"notes": ["Optical vibrations at Γ in cm⁻¹: 25i (×3). Its kinetic energy is 62% Te and 38% Pb. In a polar crystal these are the transverse frequencies.", "An imaginary frequency means that in SCAN the crystal would distort along that vibration. Moving the atoms along the vibration at 25i cm⁻¹ would lower the space group to I4mm, R3m or Imm2, or further, depending on how its components are combined.", "With an imaginary vibration, no element's frequency in step with its copies is given, nor the root mean square of all."]}, "run_times": {"this_calculation": ["VASP, SCAN forces in one displaced cell for Γ phonons, 8 runs (2 atoms): from 28 s (7×7×7 k-mesh) to 92 s (11×11×11 k-mesh) on 16 vCPUs (AMD EPYC), summing to 6.6 min."]}}